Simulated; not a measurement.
{"material": "amorphous Ga₂Si₂O₇ on GaN", "family": "amorphous insulators on GaN and silicon carbide", "design": {"channel": "GaN", "host": "Ga", "guest": "Si", "share": 0.5, "nitrogen": 0}, "what": "one periodic stack of amorphous Ga₂Si₂O₇ and GaN(0001), with two interfaces", "formula": "Ga142H18N120O86Si22", "method": "Quenched from the melt with the learned potential PET-MAD, and partly relaxed in r²SCAN with the channel's inner planes held. The barriers use this stack's line-up, HSE06 edges for the channel, and dielectric-dependent PBE0 edges for the vibrating glass. The channel is two mirrored halves, whose backs are capped with hydrogen and face each other across a gap.", "check_against_measurements": {"summary": "Barriers for holes were compared with 18 photoemission values from three groups, mostly of simple oxides on GaN. A change of insulator within one group's values was 0.63 eV off, against 1.03 eV for predicting no change, but among the metal oxides alone it was hardly better than predicting no change. Barriers for electrons failed the same check (1.6 eV off, no better than no change), and oxynitrides, the interface's own dipole and the other properties are unchecked.", "properties": {"barrier for holes": {"bar": "missed, with an error in a change of 0.63 eV, where 0.5 was allowed and predicting no change gives 1.03", "least_change_taken_as_resolved": "0.65 eV"}}, "failed": {"barrier for electrons": "an error in a change of 1.63 eV, against a bar of 0.50 and 1.60 for predicting no change"}}, "known_limit": "Against 12 measured cases on GaN and SiC, ten of this method's conduction edges were within about 0.8 eV, as often high as low. MgO's was about 3 eV too low, and that of an oxide of Al and Ti 1.5 eV too high. So a change in the barrier for electrons between insulators was no better than predicting none.", "caveats": ["By our own rule, a cell is partly crystallised if its cations' strongest Bragg peak is over half a perfect crystal's. Glassy ones have 0.15 to 0.4 of it, and some lie between.", "The hybrid's gaps of these glasses can miss those of real films by about 2 eV either way. Silica's is 9.9 eV against a measured 8.9 (Afanas'ev and Stesmans, 2000), and MgO's barriers on GaN are 2.3 eV for holes and 0.1 for electrons, against a measured 1.2 and 2.8 (Supardan and colleagues, 2019)."], "against_photoemission": "This very pair wasn't compared. In the check's Ga₂O₃ on GaN, the insulator's conduction edge over the channel's valence edge is 0.38 eV below one group's measured value, and the barrier for holes is within 0.1 eV of one group's measured value. In the check's SiO₂ on GaN, the barrier for holes is within 0.1 eV of the median of 2 series of measurements (whose values span 1.2 eV). This design may miss by another amount.", "quench_ps": 13.8, "partly_crystallised": false, "strongest_bragg_peak_of_the_cations": 0.174, "barriers_ev": {"electrons": 2.31, "holes": 1.373}, "r2scan_gap_at_one_k_point_ev": 1.234, "largest_force_left_ev_angstrom": 0.059, "structure_from_learned_potential": {"lattice_angstrom": [[9.567, 5.524, 0.0], [-9.567, 5.524, 0.0], [0.0, 0.0, 47.574]], "sites_fractional": [["Ga", 0.0033, 0.4978, 0.5869], ["Ga", 0.1562, 0.8271, 0.59], ["Ga", 0.9968, 0.0006, 0.5866], ["Ga", 0.1634, 0.3324, 0.5879], ["Ga", 0.3263, 0.6729, 0.5931], ["Ga", 0.3292, 0.1685, 0.5902], ["Ga", 0.4972, 0.4984, 0.5902], ["Ga", 0.6713, 0.8325, 0.5895], ["Ga", 0.4931, 0.9908, 0.5853], ["Ga", 0.6605, 0.3284, 0.5895], ["Ga", 0.8251, 0.6565, 0.5897], ["Ga", 0.8338, 0.1689, 0.5889], ["N", 0.1654, 0.6694, 0.575], ["N", 0.3278, 0.9974, 0.578], ["N", 0.1642, 0.1664, 0.5748], ["N", 0.3308, 0.5048, 0.5789], ["N", 0.502, 0.8292, 0.5766], ["N", 0.4943, 0.3304, 0.5756], ["N", 0.6642, 0.6634, 0.5759], ["N", 0.831, 0.0021, 0.5753], ["N", 0.6608, 0.1611, 0.577], ["N", 0.832, 0.494, 0.5762], ["N", 0.9904, 0.8287, 0.5764], ["N", 0.9986, 0.3292, 0.5736], ["Ga", 0.1674, 0.6672, 0.5348], ["Ga", 0.3315, 0.9999, 0.5352], ["Ga", 0.1667, 0.1672, 0.5344], ["Ga", 0.3334, 0.5016, 0.5362], ["Ga", 0.5002, 0.8313, 0.5351], ["Ga", 0.4991, 0.3331, 0.5351], ["Ga", 0.6666, 0.6661, 0.5351], ["Ga", 0.8327, 0.0005, 0.5346], ["Ga", 0.667, 0.1671, 0.5349], ["Ga", 0.8334, 0.4994, 0.5351], ["Ga", 0.9984, 0.8319, 0.5351], ["Ga", 0.0001, 0.3326, 0.5338], ["N", 0.0, 0.5, 0.5217], ["N", 0.1667, 0.8333, 0.5217], ["N", 0.0, 0.0, 0.5217], ["N", 0.1667, 0.3333, 0.5217], ["N", 0.3333, 0.6667, 0.5217], ["N", 0.3333, 0.1667, 0.5217], ["N", 0.5, 0.5, 0.5217], ["N", 0.6667, 0.8333, 0.5217], ["N", 0.5, 0.0, 0.5217], ["N", 0.6667, 0.3333, 0.5217], ["N", 0.8333, 0.6667, 0.5217], ["N", 0.8333, 0.1667, 0.5217], ["Ga", 0.0, 0.5, 0.4806], ["Ga", 0.1667, 0.8333, 0.4806], ["Ga", 0.0, 0.0, 0.4806], ["Ga", 0.1667, 0.3333, 0.4806], ["Ga", 0.3333, 0.6667, 0.4806], ["Ga", 0.3333, 0.1667, 0.4806], ["Ga", 0.5, 0.5, 0.4806], ["Ga", 0.6667, 0.8333, 0.4806], ["Ga", 0.5, 0.0, 0.4806], ["Ga", 0.6667, 0.3333, 0.4806], ["Ga", 0.8333, 0.6667, 0.4806], ["Ga", 0.8333, 0.1667, 0.4806], ["N", 0.1667, 0.6667, 0.4671], ["N", 0.3333, 1.0, 0.4671], ["N", 0.1667, 0.1667, 0.4671], ["N", 0.3333, 0.5, 0.4671], ["N", 0.5, 0.8333, 0.4671], ["N", 0.5, 0.3333, 0.4671], ["N", 0.6667, 0.6667, 0.4671], ["N", 0.8333, 1.0, 0.4671], ["N", 0.6667, 0.1667, 0.4671], ["N", 0.8333, 0.5, 0.4671], ["N", 0.0, 0.8333, 0.4671], ["N", 1.0, 0.3333, 0.4671], ["Ga", 0.1667, 0.6667, 0.426], ["Ga", 0.3333, 1.0, 0.426], ["Ga", 0.1667, 0.1667, 0.426], ["Ga", 0.3333, 0.5, 0.426], ["Ga", 0.5, 0.8333, 0.426], ["Ga", 0.5, 0.3333, 0.426], ["Ga", 0.6667, 0.6667, 0.426], ["Ga", 0.8333, 1.0, 0.426], ["Ga", 0.6667, 0.1667, 0.426], ["Ga", 0.8333, 0.5, 0.426], ["Ga", 0.0, 0.8333, 0.426], ["Ga", 1.0, 0.3333, 0.426], ["N", 0.0, 0.5, 0.4125], ["N", 0.1667, 0.8333, 0.4125], ["N", 0.0, 0.0, 0.4125], ["N", 0.1667, 0.3333, 0.4125], ["N", 0.3333, 0.6667, 0.4125], ["N", 0.3333, 0.1667, 0.4125], ["N", 0.5, 0.5, 0.4125], ["N", 0.6667, 0.8333, 0.4125], ["N", 0.5, 0.0, 0.4125], ["N", 0.6667, 0.3333, 0.4125], ["N", 0.8333, 0.6667, 0.4125], ["N", 0.8333, 0.1667, 0.4125], ["Ga", 0.0, 0.5, 0.3714], ["Ga", 0.1667, 0.8333, 0.3714], ["Ga", 0.0, 0.0, 0.3714], ["Ga", 0.1667, 0.3333, 0.3714], ["Ga", 0.3333, 0.6667, 0.3714], ["Ga", 0.3333, 0.1667, 0.3714], ["Ga", 0.5, 0.5, 0.3714], ["Ga", 0.6667, 0.8333, 0.3714], ["Ga", 0.5, 0.0, 0.3714], ["Ga", 0.6667, 0.3333, 0.3714], ["Ga", 0.8333, 0.6667, 0.3714], ["Ga", 0.8333, 0.1667, 0.3714], ["N", 0.1667, 0.6667, 0.3579], ["N", 0.3333, 1.0, 0.3579], ["N", 0.1667, 0.1667, 0.3579], ["N", 0.3333, 0.5, 0.3579], ["N", 0.5, 0.8333, 0.3579], ["N", 0.5, 0.3333, 0.3579], ["N", 0.6667, 0.6667, 0.3579], ["N", 0.8333, 1.0, 0.3579], ["N", 0.6667, 0.1667, 0.3579], ["N", 0.8333, 0.5, 0.3579], ["N", 0.0, 0.8333, 0.3579], ["N", 1.0, 0.3333, 0.3579], ["H", 0.3333, 1.0, 0.3365], ["H", 0.1667, 0.1667, 0.3365], ["H", 0.3333, 0.5, 0.3365], ["H", 0.5, 0.8333, 0.3365], ["H", 0.6667, 0.6667, 0.3365], ["H", 0.6667, 0.1667, 0.3365], ["H", 0.8333, 0.5, 0.3365], ["H", 0.0, 0.8333, 0.3365], ["H", 1.0, 0.3333, 0.3365], ["Ga", 0.0006, 0.5005, 0.0021], ["Ga", 0.173, 0.8358, 0.0012], ["Ga", 0.9828, 0.9869, 0.9999], ["Ga", 0.1655, 0.3295, 0.0008], ["Ga", 0.3385, 0.6632, 0.001], ["Ga", 0.3379, 0.1678, 0.9997], ["Ga", 0.5017, 0.502, 0.999], ["Ga", 0.6822, 0.8343, 0.0011], ["Ga", 0.506, 0.9979, 0.999], ["Ga", 0.6747, 0.335, 0.9989], ["Ga", 0.8336, 0.6665, 0.0005], ["Ga", 0.8361, 0.1659, 0.998], ["N", 0.1723, 0.6667, 0.0134], ["N", 0.3392, 0.0018, 0.0138], ["N", 0.1624, 0.1572, 0.0117], ["N", 0.3321, 0.4947, 0.014], ["N", 0.5073, 0.8297, 0.0125], ["N", 0.5056, 0.3363, 0.012], ["N", 0.667, 0.6632, 0.0143], ["N", 0.8342, 0.009, 0.0163], ["N", 0.6711, 0.1665, 0.0123], ["N", 0.8363, 0.5013, 0.0151], ["N", 0.0037, 0.8323, 0.0132], ["N", 0.9981, 0.3324, 0.0131], ["Ga", 0.1675, 0.6666, 0.0548], ["Ga", 0.3347, 0.0007, 0.0545], ["Ga", 0.1659, 0.1646, 0.0537], ["Ga", 0.3335, 0.4992, 0.0547], ["Ga", 0.5015, 0.8335, 0.0541], ["Ga", 0.5016, 0.3344, 0.0537], ["Ga", 0.6665, 0.666, 0.0548], ["Ga", 0.8336, 0.0019, 0.0558], ["Ga", 0.668, 0.1668, 0.0537], ["Ga", 0.8332, 0.5, 0.0551], ["Ga", 0.0003, 0.8332, 0.0544], ["Ga", 0.9987, 0.3322, 0.0544], ["N", 0.0, 0.5, 0.068], ["N", 0.1667, 0.8333, 0.068], ["N", 0.0, 0.0, 0.068], ["N", 0.1667, 0.3333, 0.068], ["N", 0.3333, 0.6667, 0.068], ["N", 0.3333, 0.1667, 0.068], ["N", 0.5, 0.5, 0.068], ["N", 0.6667, 0.8333, 0.068], ["N", 0.5, 0.0, 0.068], ["N", 0.6667, 0.3333, 0.068], ["N", 0.8333, 0.6667, 0.068], ["N", 0.8333, 0.1667, 0.068], ["Ga", 0.0, 0.5, 0.1092], ["Ga", 0.1667, 0.8333, 0.1092], ["Ga", 0.0, 0.0, 0.1092], ["Ga", 0.1667, 0.3333, 0.1092], ["Ga", 0.3333, 0.6667, 0.1092], ["Ga", 0.3333, 0.1667, 0.1092], ["Ga", 0.5, 0.5, 0.1092], ["Ga", 0.6667, 0.8333, 0.1092], ["Ga", 0.5, 0.0, 0.1092], ["Ga", 0.6667, 0.3333, 0.1092], ["Ga", 0.8333, 0.6667, 0.1092], ["Ga", 0.8333, 0.1667, 0.1092], ["N", 0.1667, 0.6667, 0.1226], ["N", 0.3333, 1.0, 0.1226], ["N", 0.1667, 0.1667, 0.1226], ["N", 0.3333, 0.5, 0.1226], ["N", 0.5, 0.8333, 0.1226], ["N", 0.5, 0.3333, 0.1226], ["N", 0.6667, 0.6667, 0.1226], ["N", 0.8333, 1.0, 0.1226], ["N", 0.6667, 0.1667, 0.1226], ["N", 0.8333, 0.5, 0.1226], ["N", 0.0, 0.8333, 0.1226], ["N", 1.0, 0.3333, 0.1226], ["Ga", 0.1667, 0.6667, 0.1638], ["Ga", 0.3333, 1.0, 0.1638], ["Ga", 0.1667, 0.1667, 0.1638], ["Ga", 0.3333, 0.5, 0.1638], ["Ga", 0.5, 0.8333, 0.1638], ["Ga", 0.5, 0.3333, 0.1638], ["Ga", 0.6667, 0.6667, 0.1638], ["Ga", 0.8333, 1.0, 0.1638], ["Ga", 0.6667, 0.1667, 0.1638], ["Ga", 0.8333, 0.5, 0.1638], ["Ga", 0.0, 0.8333, 0.1638], ["Ga", 1.0, 0.3333, 0.1638], ["N", 0.0, 0.5, 0.1772], ["N", 0.1667, 0.8333, 0.1772], ["N", 0.0, 0.0, 0.1772], ["N", 0.1667, 0.3333, 0.1772], ["N", 0.3333, 0.6667, 0.1772], ["N", 0.3333, 0.1667, 0.1772], ["N", 0.5, 0.5, 0.1772], ["N", 0.6667, 0.8333, 0.1772], ["N", 0.5, 0.0, 0.1772], ["N", 0.6667, 0.3333, 0.1772], ["N", 0.8333, 0.6667, 0.1772], ["N", 0.8333, 0.1667, 0.1772], ["Ga", 0.0, 0.5, 0.2184], ["Ga", 0.1667, 0.8333, 0.2184], ["Ga", 0.0, 0.0, 0.2184], ["Ga", 0.1667, 0.3333, 0.2184], ["Ga", 0.3333, 0.6667, 0.2184], ["Ga", 0.3333, 0.1667, 0.2184], ["Ga", 0.5, 0.5, 0.2184], ["Ga", 0.6667, 0.8333, 0.2184], ["Ga", 0.5, 0.0, 0.2184], ["Ga", 0.6667, 0.3333, 0.2184], ["Ga", 0.8333, 0.6667, 0.2184], ["Ga", 0.8333, 0.1667, 0.2184], ["N", 0.1667, 0.6667, 0.2318], ["N", 0.3333, 1.0, 0.2318], ["N", 0.1667, 0.1667, 0.2318], ["N", 0.3333, 0.5, 0.2318], ["N", 0.5, 0.8333, 0.2318], ["N", 0.5, 0.3333, 0.2318], ["N", 0.6667, 0.6667, 0.2318], ["N", 0.8333, 1.0, 0.2318], ["N", 0.6667, 0.1667, 0.2318], ["N", 0.8333, 0.5, 0.2318], ["N", 0.0, 0.8333, 0.2318], ["N", 1.0, 0.3333, 0.2318], ["H", 0.3333, 1.0, 0.2533], ["H", 0.1667, 0.1667, 0.2533], ["H", 0.3333, 0.5, 0.2533], ["H", 0.5, 0.8333, 0.2533], ["H", 0.6667, 0.6667, 0.2533], ["H", 0.6667, 0.1667, 0.2533], ["H", 0.8333, 0.5, 0.2533], ["H", 0.0, 0.8333, 0.2533], ["H", 1.0, 0.3333, 0.2533], ["O", 0.2239, 0.5821, 0.6919], ["O", 0.5916, 0.6042, 0.8197], ["O", 0.1641, 0.8385, 0.8294], ["Si", 0.5183, 0.1941, 0.7995], ["Si", 0.4043, 0.2245, 0.9283], ["Ga", 0.9491, 0.0044, 0.7828], ["Ga", 0.1796, 0.6678, 0.9471], ["O", 0.4853, 0.5277, 0.9617], ["O", 0.7535, 0.5346, 0.778], ["O", 0.4628, 0.3081, 0.7925], ["Si", 0.337, 0.9929, 0.7039], ["Ga", 0.0494, 0.0493, 0.8453], ["O", 0.8879, 0.2867, 0.756], ["Ga", 0.376, 0.586, 0.7785], ["O", 0.3504, 0.7684, 0.6262], ["O", 0.7597, 0.2786, 0.6868], ["O", 0.5613, 0.825, 0.745], ["Si", 0.1513, 0.1574, 0.6422], ["Ga", 0.9572, 0.7153, 0.6523], ["O", 0.9914, 0.5049, 0.7189], ["O", 0.2215, 0.1318, 0.8254], ["O", 0.3073, 0.3957, 0.8675], ["O", 0.0982, 0.9584, 0.776], ["O", 0.8001, 0.8229, 0.7774], ["O", 0.9488, 0.0778, 0.8184], ["Si", 0.5408, 0.7162, 0.8293], ["O", 0.2035, 0.8349, 0.9623], ["O", 0.7564, 0.1515, 0.8526], ["O", 0.3541, 0.0704, 0.9141], ["O", 0.5765, 0.3856, 0.7268], ["O", 0.7257, 0.8459, 0.6262], ["O", 0.8266, 0.6313, 0.9632], ["Ga", 0.6715, 0.749, 0.747], ["O", 0.5275, 0.5711, 0.7613], ["Ga", 0.7628, 0.0429, 0.8257], ["Ga", 0.5775, 0.4328, 0.7639], ["O", 0.0167, 0.8381, 0.9091], ["O", 0.568, 0.3286, 0.9236], ["O", 0.8999, 0.6579, 0.8183], ["Si", 0.9977, 0.2472, 0.7417], ["O", 0.6794, 0.8626, 0.8339], ["O", 0.2645, 0.4144, 0.7941], ["Ga", 0.8933, 0.5077, 0.7968], ["Si", 0.8497, 0.5103, 0.9511], ["O", 0.0605, 0.5648, 0.7828], ["Ga", 0.6127, 0.2901, 0.6984], ["O", 0.832, 0.9273, 0.9079], ["O", 0.3952, 0.0422, 0.7913], ["O", 0.3162, 0.2951, 0.9197], ["Si", 0.4577, 0.6336, 0.9435], ["Si", 0.007, 0.6888, 0.902], ["Ga", 0.1899, 0.2832, 0.895], ["O", 0.4085, 0.5833, 0.9115], ["O", 0.5255, 0.4996, 0.6278], ["O", 0.037, 0.1593, 0.7623], ["O", 0.067, 0.4852, 0.6218], ["O", 0.8309, 0.8742, 0.9734], ["O", 0.8392, 0.3625, 0.8195], ["O", 0.6124, 0.9491, 0.6938], ["O", 0.8586, 0.0346, 0.6691], ["Si", 0.8539, 0.9234, 0.6469], ["Si", 0.7306, 0.1704, 0.7662], ["O", 0.3221, 0.6412, 0.9599], ["O", 0.8636, 0.549, 0.9164], ["Ga", 0.7653, 0.9248, 0.9426], ["O", 0.2474, 0.0326, 0.7257], ["O", 0.7997, 0.6034, 0.6295], ["O", 0.5089, 0.9919, 0.9612], ["Si", 0.0093, 0.7591, 0.8422], ["O", 0.0424, 0.6238, 0.6672], ["Ga", 0.3147, 0.3128, 0.8126], ["O", 0.3917, 0.9055, 0.7227], ["Si", 0.0084, 0.3391, 0.6384], ["Si", 0.9949, 0.9727, 0.909], ["Ga", 0.7652, 0.1205, 0.6908], ["O", 0.6388, 0.3316, 0.6271], ["O", 0.3697, 0.1636, 0.9618], ["O", 0.8637, 0.1278, 0.9575], ["O", 0.1389, 0.1412, 0.675], ["O", 0.0532, 0.0709, 0.9375], ["O", 0.1091, 0.7993, 0.6273], ["Si", 0.4445, 0.5408, 0.8805], ["Si", 0.1055, 0.9191, 0.7417], ["O", 0.3968, 0.4977, 0.7055], ["Si", 0.6403, 0.4661, 0.6407], ["O", 0.4427, 0.7205, 0.8045], ["O", 0.5842, 0.7924, 0.9466], ["O", 0.7323, 0.0645, 0.7885], ["O", 0.2835, 0.6057, 0.7459], ["Ga", 0.988, 0.041, 0.6983], ["O", 0.1438, 0.6847, 0.9115], ["O", 0.9523, 0.8636, 0.8488], ["O", 0.6445, 0.2482, 0.7764], ["O", 0.7119, 0.6983, 0.7141], ["O", 0.98, 0.9301, 0.7265], ["O", 0.7475, 0.3564, 0.963], ["O", 0.5716, 0.2131, 0.8311], ["O", 0.0959, 0.7722, 0.74], ["Ga", 0.5728, 0.5295, 0.7055], ["O", 0.9041, 0.8335, 0.6654], ["O", 0.586, 0.5329, 0.8816], ["O", 0.1329, 0.2933, 0.6295], ["O", 0.2433, 0.8912, 0.6785], ["O", 0.8636, 0.2135, 0.6263], ["O", 0.9107, 0.1415, 0.7154], ["O", 0.6481, 0.0935, 0.7375], ["Ga", 0.3606, 0.9902, 0.9467], ["O", 0.6297, 0.4532, 0.6747], ["Si", 0.7323, 0.2795, 0.8447], ["Ga", 0.2336, 0.7727, 0.6522], ["Ga", 0.2246, 0.9785, 0.805], ["Si", 0.025, 0.2061, 0.9428], ["O", 0.0071, 0.5336, 0.9618], ["Ga", 0.1051, 0.6184, 0.7478], ["Si", 0.5493, 0.9337, 0.7251], ["O", 0.9908, 0.6617, 0.8688], ["O", 0.2842, 0.1666, 0.6272], ["O", 0.011, 0.3672, 0.6713], ["O", 0.7434, 0.3755, 0.8705], ["O", 0.1375, 0.319, 0.9635], ["O", 0.0027, 0.0232, 0.6267], ["O", 0.4583, 0.659, 0.8588], ["Ga", 0.6622, 0.4337, 0.8944], ["Ga", 0.755, 0.6722, 0.8021], ["O", 0.1387, 0.3623, 0.7263], ["Si", 0.2718, 0.5127, 0.7175], ["Si", 0.0534, 0.5126, 0.6887], ["O", 0.0402, 0.2771, 0.9124], ["O", 0.0852, 0.0887, 0.883], ["O", 0.4555, 0.1339, 0.6899]]}, "structure_after_r2scan": {"lattice_angstrom": [[9.567, 5.524, 0.0], [-9.567, 5.524, 0.0], [0.0, 0.0, 47.574]], "sites_fractional": [["Ga", 0.0049, 0.499, 0.5872], ["Ga", 0.158, 0.8286, 0.5902], ["Ga", 0.9982, 0.0018, 0.5869], ["Ga", 0.1645, 0.3332, 0.5881], ["Ga", 0.3284, 0.6755, 0.5931], ["Ga", 0.3308, 0.1691, 0.59], ["Ga", 0.4987, 0.4998, 0.5902], ["Ga", 0.6735, 0.8338, 0.5901], ["Ga", 0.4928, 0.9893, 0.587], ["Ga", 0.662, 0.3295, 0.5897], ["Ga", 0.8275, 0.6584, 0.5894], ["Ga", 0.8347, 0.1702, 0.5894], ["N", 0.1665, 0.6705, 0.5751], ["N", 0.3292, 0.9981, 0.5779], ["N", 0.1654, 0.1675, 0.5749], ["N", 0.3318, 0.5057, 0.5789], ["N", 0.5043, 0.8302, 0.5767], ["N", 0.4959, 0.3316, 0.5756], ["N", 0.6661, 0.6652, 0.5759], ["N", 0.8328, 0.0037, 0.5755], ["N", 0.6609, 0.1609, 0.5775], ["N", 0.8335, 0.4952, 0.5761], ["N", 0.9922, 0.8304, 0.5764], ["N", 0.9998, 0.3304, 0.5738], ["Ga", 0.1674, 0.6674, 0.5349], ["Ga", 0.3321, 1.0, 0.5355], ["Ga", 0.1668, 0.1673, 0.5344], ["Ga", 0.3335, 0.5018, 0.5363], ["Ga", 0.5007, 0.8318, 0.5353], ["Ga", 0.4993, 0.3333, 0.5352], ["Ga", 0.6668, 0.6666, 0.5352], ["Ga", 0.8329, 0.0007, 0.5349], ["Ga", 0.6666, 0.1666, 0.5354], ["Ga", 0.8336, 0.4995, 0.5351], ["Ga", 0.9986, 0.8322, 0.5351], ["Ga", 0.0001, 0.3327, 0.534], ["N", 0.0, 0.5, 0.5217], ["N", 0.1667, 0.8333, 0.5217], ["N", 0.0, 0.0, 0.5217], ["N", 0.1667, 0.3333, 0.5217], ["N", 0.3333, 0.6667, 0.5217], ["N", 0.3333, 0.1667, 0.5217], ["N", 0.5, 0.5, 0.5217], ["N", 0.6667, 0.8333, 0.5217], ["N", 0.5, 0.0, 0.5217], ["N", 0.6667, 0.3333, 0.5217], ["N", 0.8333, 0.6667, 0.5217], ["N", 0.8333, 0.1667, 0.5217], ["Ga", 0.0, 0.5, 0.4806], ["Ga", 0.1667, 0.8333, 0.4806], ["Ga", 0.0, 0.0, 0.4806], ["Ga", 0.1667, 0.3333, 0.4806], ["Ga", 0.3333, 0.6667, 0.4806], ["Ga", 0.3333, 0.1667, 0.4806], ["Ga", 0.5, 0.5, 0.4806], ["Ga", 0.6667, 0.8333, 0.4806], ["Ga", 0.5, 0.0, 0.4806], ["Ga", 0.6667, 0.3333, 0.4806], ["Ga", 0.8333, 0.6667, 0.4806], ["Ga", 0.8333, 0.1667, 0.4806], ["N", 0.1667, 0.6667, 0.4671], ["N", 0.3333, 1.0, 0.4671], ["N", 0.1667, 0.1667, 0.4671], ["N", 0.3333, 0.5, 0.4671], ["N", 0.5, 0.8333, 0.4671], ["N", 0.5, 0.3333, 0.4671], ["N", 0.6667, 0.6667, 0.4671], ["N", 0.8333, 1.0, 0.4671], ["N", 0.6667, 0.1667, 0.4671], ["N", 0.8333, 0.5, 0.4671], ["N", 0.0, 0.8333, 0.4671], ["N", 1.0, 0.3333, 0.4671], ["Ga", 0.1667, 0.6667, 0.426], ["Ga", 0.3333, 1.0, 0.426], ["Ga", 0.1667, 0.1667, 0.426], ["Ga", 0.3333, 0.5, 0.426], ["Ga", 0.5, 0.8333, 0.426], ["Ga", 0.5, 0.3333, 0.426], ["Ga", 0.6667, 0.6667, 0.426], ["Ga", 0.8333, 1.0, 0.426], ["Ga", 0.6667, 0.1667, 0.426], ["Ga", 0.8333, 0.5, 0.426], ["Ga", 0.0, 0.8333, 0.426], ["Ga", 1.0, 0.3333, 0.426], ["N", 0.0, 0.5, 0.4125], ["N", 0.1667, 0.8333, 0.4125], ["N", 0.0, 0.0, 0.4125], ["N", 0.1667, 0.3333, 0.4125], ["N", 0.3333, 0.6667, 0.4125], ["N", 0.3333, 0.1667, 0.4125], ["N", 0.5, 0.5, 0.4125], ["N", 0.6667, 0.8333, 0.4125], ["N", 0.5, 0.0, 0.4125], ["N", 0.6667, 0.3333, 0.4125], ["N", 0.8333, 0.6667, 0.4125], ["N", 0.8333, 0.1667, 0.4125], ["Ga", 0.0, 0.5, 0.3714], ["Ga", 0.1667, 0.8333, 0.3714], ["Ga", 0.0, 0.0, 0.3714], ["Ga", 0.1667, 0.3333, 0.3714], ["Ga", 0.3333, 0.6667, 0.3714], ["Ga", 0.3333, 0.1667, 0.3714], ["Ga", 0.5, 0.5, 0.3714], ["Ga", 0.6667, 0.8333, 0.3714], ["Ga", 0.5, 0.0, 0.3714], ["Ga", 0.6667, 0.3333, 0.3714], ["Ga", 0.8333, 0.6667, 0.3714], ["Ga", 0.8333, 0.1667, 0.3714], ["N", 0.1667, 0.6667, 0.3579], ["N", 0.3333, 1.0, 0.3579], ["N", 0.1667, 0.1667, 0.3579], ["N", 0.3333, 0.5, 0.3579], ["N", 0.5, 0.8333, 0.3579], ["N", 0.5, 0.3333, 0.3579], ["N", 0.6667, 0.6667, 0.3579], ["N", 0.8333, 1.0, 0.3579], ["N", 0.6667, 0.1667, 0.3579], ["N", 0.8333, 0.5, 0.3579], ["N", 0.0, 0.8333, 0.3579], ["N", 1.0, 0.3333, 0.3579], ["H", 0.3333, 1.0, 0.3365], ["H", 0.1667, 0.1667, 0.3365], ["H", 0.3333, 0.5, 0.3365], ["H", 0.5, 0.8333, 0.3365], ["H", 0.6667, 0.6667, 0.3365], ["H", 0.6667, 0.1667, 0.3365], ["H", 0.8333, 0.5, 0.3365], ["H", 0.0, 0.8333, 0.3365], ["H", 1.0, 0.3333, 0.3365], ["Ga", 0.9999, 0.5017, 0.0021], ["Ga", 0.1729, 0.8378, 0.0015], ["Ga", 0.9852, 0.989, 0.0005], ["Ga", 0.1652, 0.3312, 0.0013], ["Ga", 0.3376, 0.6657, 0.0019], ["Ga", 0.3382, 0.1698, 0.0], ["Ga", 0.5013, 0.5031, 0.9997], ["Ga", 0.6783, 0.8328, 0.9984], ["Ga", 0.5046, 0.9984, 0.999], ["Ga", 0.6753, 0.3368, 0.9987], ["Ga", 0.8345, 0.6697, 0.0005], ["Ga", 0.8358, 0.1666, 0.9985], ["N", 0.171, 0.6678, 0.0136], ["N", 0.3393, 0.0039, 0.0139], ["N", 0.1632, 0.1596, 0.012], ["N", 0.3317, 0.4966, 0.0143], ["N", 0.5061, 0.8317, 0.013], ["N", 0.5062, 0.3379, 0.0122], ["N", 0.6675, 0.6662, 0.014], ["N", 0.8306, 0.0065, 0.0157], ["N", 0.6702, 0.1678, 0.0122], ["N", 0.8362, 0.5026, 0.0151], ["N", 0.0046, 0.8332, 0.0139], ["N", 0.9976, 0.3338, 0.0135], ["Ga", 0.1672, 0.6668, 0.0548], ["Ga", 0.3348, 0.0009, 0.0545], ["Ga", 0.1658, 0.1648, 0.0539], ["Ga", 0.3334, 0.4995, 0.0549], ["Ga", 0.5021, 0.834, 0.054], ["Ga", 0.5018, 0.3347, 0.0538], ["Ga", 0.6667, 0.6672, 0.0544], ["Ga", 0.8322, 0.001, 0.0553], ["Ga", 0.6677, 0.1669, 0.0536], ["Ga", 0.8331, 0.5002, 0.055], ["Ga", 0.0003, 0.8331, 0.0546], ["Ga", 0.9984, 0.3324, 0.0545], ["N", 0.0, 0.5, 0.068], ["N", 0.1667, 0.8333, 0.068], ["N", 0.0, 0.0, 0.068], ["N", 0.1667, 0.3333, 0.068], ["N", 0.3333, 0.6667, 0.068], ["N", 0.3333, 0.1667, 0.068], ["N", 0.5, 0.5, 0.068], ["N", 0.6667, 0.8333, 0.068], ["N", 0.5, 0.0, 0.068], ["N", 0.6667, 0.3333, 0.068], ["N", 0.8333, 0.6667, 0.068], ["N", 0.8333, 0.1667, 0.068], ["Ga", 0.0, 0.5, 0.1092], ["Ga", 0.1667, 0.8333, 0.1092], ["Ga", 0.0, 0.0, 0.1092], ["Ga", 0.1667, 0.3333, 0.1092], ["Ga", 0.3333, 0.6667, 0.1092], ["Ga", 0.3333, 0.1667, 0.1092], ["Ga", 0.5, 0.5, 0.1092], ["Ga", 0.6667, 0.8333, 0.1092], ["Ga", 0.5, 0.0, 0.1092], ["Ga", 0.6667, 0.3333, 0.1092], ["Ga", 0.8333, 0.6667, 0.1092], ["Ga", 0.8333, 0.1667, 0.1092], ["N", 0.1667, 0.6667, 0.1226], ["N", 0.3333, 1.0, 0.1226], ["N", 0.1667, 0.1667, 0.1226], ["N", 0.3333, 0.5, 0.1226], ["N", 0.5, 0.8333, 0.1226], ["N", 0.5, 0.3333, 0.1226], ["N", 0.6667, 0.6667, 0.1226], ["N", 0.8333, 1.0, 0.1226], ["N", 0.6667, 0.1667, 0.1226], ["N", 0.8333, 0.5, 0.1226], ["N", 0.0, 0.8333, 0.1226], ["N", 1.0, 0.3333, 0.1226], ["Ga", 0.1667, 0.6667, 0.1638], ["Ga", 0.3333, 1.0, 0.1638], ["Ga", 0.1667, 0.1667, 0.1638], ["Ga", 0.3333, 0.5, 0.1638], ["Ga", 0.5, 0.8333, 0.1638], ["Ga", 0.5, 0.3333, 0.1638], ["Ga", 0.6667, 0.6667, 0.1638], ["Ga", 0.8333, 1.0, 0.1638], ["Ga", 0.6667, 0.1667, 0.1638], ["Ga", 0.8333, 0.5, 0.1638], ["Ga", 0.0, 0.8333, 0.1638], ["Ga", 1.0, 0.3333, 0.1638], ["N", 0.0, 0.5, 0.1772], ["N", 0.1667, 0.8333, 0.1772], ["N", 0.0, 0.0, 0.1772], ["N", 0.1667, 0.3333, 0.1772], ["N", 0.3333, 0.6667, 0.1772], ["N", 0.3333, 0.1667, 0.1772], ["N", 0.5, 0.5, 0.1772], ["N", 0.6667, 0.8333, 0.1772], ["N", 0.5, 0.0, 0.1772], ["N", 0.6667, 0.3333, 0.1772], ["N", 0.8333, 0.6667, 0.1772], ["N", 0.8333, 0.1667, 0.1772], ["Ga", 0.0, 0.5, 0.2184], ["Ga", 0.1667, 0.8333, 0.2184], ["Ga", 0.0, 0.0, 0.2184], ["Ga", 0.1667, 0.3333, 0.2184], ["Ga", 0.3333, 0.6667, 0.2184], ["Ga", 0.3333, 0.1667, 0.2184], ["Ga", 0.5, 0.5, 0.2184], ["Ga", 0.6667, 0.8333, 0.2184], ["Ga", 0.5, 0.0, 0.2184], ["Ga", 0.6667, 0.3333, 0.2184], ["Ga", 0.8333, 0.6667, 0.2184], ["Ga", 0.8333, 0.1667, 0.2184], ["N", 0.1667, 0.6667, 0.2318], ["N", 0.3333, 1.0, 0.2318], ["N", 0.1667, 0.1667, 0.2318], ["N", 0.3333, 0.5, 0.2318], ["N", 0.5, 0.8333, 0.2318], ["N", 0.5, 0.3333, 0.2318], ["N", 0.6667, 0.6667, 0.2318], ["N", 0.8333, 1.0, 0.2318], ["N", 0.6667, 0.1667, 0.2318], ["N", 0.8333, 0.5, 0.2318], ["N", 0.0, 0.8333, 0.2318], ["N", 1.0, 0.3333, 0.2318], ["H", 0.3333, 1.0, 0.2533], ["H", 0.1667, 0.1667, 0.2533], ["H", 0.3333, 0.5, 0.2533], ["H", 0.5, 0.8333, 0.2533], ["H", 0.6667, 0.6667, 0.2533], ["H", 0.6667, 0.1667, 0.2533], ["H", 0.8333, 0.5, 0.2533], ["H", 0.0, 0.8333, 0.2533], ["H", 1.0, 0.3333, 0.2533], ["O", 0.2306, 0.5907, 0.6911], ["O", 0.5968, 0.6088, 0.82], ["O", 0.1737, 0.8458, 0.8304], ["Si", 0.5222, 0.198, 0.7963], ["Si", 0.401, 0.2301, 0.9285], ["Ga", 0.9575, 0.0121, 0.7824], ["Ga", 0.1806, 0.6734, 0.9472], ["O", 0.4826, 0.53, 0.9625], ["O", 0.7591, 0.5419, 0.7783], ["O", 0.4601, 0.3038, 0.7863], ["Si", 0.346, 0.0042, 0.7036], ["Ga", 0.0617, 0.063, 0.8446], ["O", 0.9046, 0.2961, 0.7562], ["Ga", 0.3882, 0.6001, 0.7773], ["O", 0.354, 0.7801, 0.6252], ["O", 0.7688, 0.2876, 0.6862], ["O", 0.5724, 0.8368, 0.7442], ["Si", 0.1561, 0.1605, 0.6421], ["Ga", 0.9609, 0.7198, 0.6521], ["O", 0.9982, 0.5094, 0.7187], ["O", 0.2269, 0.1364, 0.8221], ["O", 0.309, 0.4273, 0.8718], ["O", 0.1053, 0.961, 0.7755], ["O", 0.8095, 0.8318, 0.7769], ["O", 0.9584, 0.089, 0.8178], ["Si", 0.5504, 0.7244, 0.8291], ["O", 0.2041, 0.8395, 0.9626], ["O", 0.7433, 0.1513, 0.8501], ["O", 0.3482, 0.0761, 0.914], ["O", 0.5883, 0.3979, 0.7254], ["O", 0.7293, 0.8523, 0.6268], ["O", 0.8263, 0.6324, 0.9634], ["Ga", 0.6837, 0.7617, 0.7463], ["O", 0.5398, 0.5844, 0.7607], ["Ga", 0.7698, 0.0505, 0.8243], ["Ga", 0.5889, 0.4454, 0.7622], ["O", 0.0187, 0.847, 0.9088], ["O", 0.5649, 0.3332, 0.9235], ["O", 0.9085, 0.6718, 0.8179], ["Si", 0.0146, 0.257, 0.7419], ["O", 0.6944, 0.8695, 0.8314], ["O", 0.2678, 0.425, 0.7904], ["Ga", 0.9011, 0.5194, 0.7971], ["Si", 0.8505, 0.5133, 0.9507], ["O", 0.0684, 0.5773, 0.7828], ["Ga", 0.6222, 0.3008, 0.6972], ["O", 0.8315, 0.9316, 0.9078], ["O", 0.402, 0.042, 0.79], ["O", 0.3127, 0.3026, 0.9214], ["Si", 0.4661, 0.6473, 0.9463], ["Si", 0.0074, 0.6961, 0.9019], ["Ga", 0.1914, 0.2998, 0.8962], ["O", 0.435, 0.6226, 0.9133], ["O", 0.5288, 0.504, 0.6277], ["O", 0.0575, 0.1712, 0.7627], ["O", 0.0704, 0.4883, 0.6219], ["O", 0.8504, 0.8813, 0.973], ["O", 0.8439, 0.3744, 0.8198], ["O", 0.6203, 0.9585, 0.6924], ["O", 0.8679, 0.0424, 0.6694], ["Si", 0.8583, 0.9281, 0.6475], ["Si", 0.7449, 0.1792, 0.7648], ["O", 0.3269, 0.6525, 0.9608], ["O", 0.8649, 0.5553, 0.9163], ["Ga", 0.7792, 0.9332, 0.9436], ["O", 0.254, 0.0417, 0.7252], ["O", 0.8042, 0.6107, 0.629], ["O", 0.5053, 0.9927, 0.9611], ["Si", 0.0166, 0.7693, 0.8423], ["O", 0.0471, 0.6293, 0.6671], ["Ga", 0.2995, 0.2968, 0.8017], ["O", 0.4046, 0.9219, 0.7228], ["Si", 0.0129, 0.3422, 0.6385], ["Si", 0.9967, 0.982, 0.9078], ["Ga", 0.7759, 0.1307, 0.6915], ["O", 0.6449, 0.3382, 0.6272], ["O", 0.3706, 0.1678, 0.962], ["O", 0.8645, 0.1309, 0.9581], ["O", 0.1467, 0.146, 0.6749], ["O", 0.053, 0.0791, 0.9365], ["O", 0.1133, 0.8061, 0.6276], ["Si", 0.4543, 0.5649, 0.8823], ["Si", 0.1129, 0.925, 0.7412], ["O", 0.4093, 0.5138, 0.7046], ["Si", 0.6463, 0.4736, 0.6401], ["O", 0.4484, 0.7265, 0.8048], ["O", 0.6008, 0.8006, 0.9557], ["O", 0.7454, 0.0706, 0.7866], ["O", 0.2925, 0.6187, 0.7449], ["Ga", 0.9967, 0.0473, 0.6983], ["O", 0.1442, 0.6926, 0.9118], ["O", 0.9656, 0.8782, 0.8492], ["O", 0.6543, 0.2518, 0.7748], ["O", 0.7234, 0.7103, 0.7134], ["O", 0.9861, 0.9369, 0.7267], ["O", 0.7479, 0.3596, 0.9627], ["O", 0.5715, 0.2298, 0.8281], ["O", 0.1055, 0.7795, 0.7384], ["Ga", 0.5841, 0.5423, 0.7045], ["O", 0.9078, 0.837, 0.6657], ["O", 0.5905, 0.5472, 0.8835], ["O", 0.1364, 0.2958, 0.6295], ["O", 0.2525, 0.9001, 0.6784], ["O", 0.8676, 0.2169, 0.6267], ["O", 0.9236, 0.15, 0.7159], ["O", 0.6671, 0.1053, 0.7354], ["Ga", 0.3599, 0.9954, 0.9461], ["O", 0.6403, 0.4646, 0.674], ["Si", 0.7274, 0.2856, 0.8432], ["Ga", 0.238, 0.7795, 0.6523], ["Ga", 0.2315, 0.9768, 0.8042], ["Si", 0.0249, 0.2131, 0.943], ["O", 0.0082, 0.5378, 0.9619], ["Ga", 0.1113, 0.625, 0.7475], ["Si", 0.56, 0.9441, 0.7239], ["O", 0.9909, 0.6687, 0.8687], ["O", 0.2889, 0.1702, 0.627], ["O", 0.0197, 0.372, 0.6714], ["O", 0.7331, 0.3728, 0.8702], ["O", 0.1361, 0.3235, 0.9642], ["O", 0.007, 0.0257, 0.6269], ["O", 0.4771, 0.6837, 0.8597], ["Ga", 0.6588, 0.4385, 0.8942], ["Ga", 0.76, 0.6815, 0.802], ["O", 0.1535, 0.3727, 0.7259], ["Si", 0.2826, 0.5253, 0.7167], ["Si", 0.0597, 0.518, 0.6884], ["O", 0.0386, 0.2887, 0.9133], ["O", 0.0876, 0.1033, 0.8825], ["O", 0.463, 0.1457, 0.6894]]}, "definitions": "The barrier for holes is the channel's valence edge less the insulator's, and that for electrons is the insulator's conduction edge less the channel's. By our own rule, the glass's valence edge passes over one filled level for every 20 anions, which in oxides usually puts it 0.2 to 0.7 eV under the highest, and with nitrogen can put it further. Its conduction edge passes over up to as many empty levels that are spread over fewer than ten atoms.", "run_times": ["r²SCAN and HSE06 on the channel's crystal (4 atoms): 11 s on 16 vCPUs (Intel Xeon).", "melt, quench and vibrations of the glass with PET-MAD, 6 runs (121 atoms): 2,472 to 2,570 s each on 4 vCPUs (AMD EPYC).", "r²SCAN relaxation of the glass in the DFT code, 6 runs (121 atoms): 271 to 536 s each on 16 vCPUs (AMD EPYC, Intel Xeon).", "levels of the glass in the DFT code, once with HSE06 and twice with dielectric-dependent PBE0, 6 runs (121 atoms): 306 to 722 s each on 16 vCPUs (AMD EPYC).", "melt and quench of the insulator on the channel with PET-MAD, 10 runs (298 atoms): 1,031 to 2,038 s each on 16 vCPUs (AMD EPYC, Intel Xeon).", "r²SCAN relaxation of the stack in the DFT code, 10 runs (388 atoms): 245 to 901 s each on 16 vCPUs (AMD EPYC, Intel Xeon)."]}